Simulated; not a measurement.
{"formula": "La2RuRh4B4", "space_group": "Fmmm", "property": "relaxed structure and formation energy", "method": {"name": "r²SCAN", "program": "dft", "known_error": "On alloys and other crystals with few anions or none in our tests, it missed measured formation enthalpies by 0.05 eV per atom and volumes by 1.5% on average. Its competing phases and elements may have used any of our builds. Put on one zero, their energies agreed within 0.13 meV per atom in nine of ten, but about one magnetic run in fifty ended in another state."}, "notes": ["A learned potential took the relaxation's first steps, and DFT finished it. No distortion of lower symmetry was looked for, except any that an order of spins or orbitals brings, so the crystal may be unstable against one.", "The hull is built from a list of measured and predicted phases of these elements, in the same method. Most of those were relaxed by a learned potential and then loosely by DFT, which in a few left the potential's cell as it was.", "In our tests the cohesive energies of 22 transition metals missed by 0.4 eV per atom on average, and a compound carries its elements' errors in proportion.", "The states at the Fermi level are averaged over about 0.1 eV.", "A label such as Rh1 counts that element's sites, in the structure's order.", "Our list of phases has no other structure of this formula, so none was compared."], "structure": {"cell": {"a": 5.494, "b": 10.084, "c": 11.296}, "sites": [["La", "8i", 0, 0, 0.3577], ["Ru", "4a", 0, 0, 0], ["Rh", "8e", 0.25, 0.25, 0], ["Rh", "8f", 0.25, 0.25, 0.25], ["B", "16m", 0, 0.1608, 0.1286]], "relaxed_in": "r²SCAN", "before_relaxation": {"source": "a calculated one, made by putting other elements into a structure from the Materials Project or the Crystallography Open Database and relaxing it with the learned potential PET-OMat", "space_group": "Fmmm", "cell": {"a": 5.522, "b": 10.092, "c": 11.354}, "sites": [["La", "8i", 0, 0, 0.3566], ["Ru", "4a", 0, 0, 0], ["Rh", "8e", 0.25, 0.25, 0], ["Rh", "8f", 0.25, 0.25, 0.25], ["B", "16m", 0, 0.16, 0.129]]}}, "values": {"formation_energy_eV_per_atom": -0.743, "energy_above_hull_meV_per_atom": 0, "cohesive_energy_eV_per_atom": 6.26, "band_gap_eV": 0.0, "states_at_fermi_level_per_eV_per_atom": 0.15, "unenhanced_sommerfeld_coefficient_mJ_per_K2_per_mol_of_atoms": 0.34, "density_g_per_cm3": 8.85, "volume_Å3_per_atom": 14.22, "magnetic_order": "none", "dimensions_of_bonding": 3, "is_polar": false, "nearest_neighbours_Å": {"Rh–B": 2.14, "Ru–B": 2.18, "La–B": 3.05}, "neighbours": {"La": "8 B (2 at 3.05, 4 at 3.19 and 2 at 3.42 Å), 8 Rh (4 at 3.12 and 4 at 3.29 Å), 2 Ru at 3.18 Å and 3 La (1 at 3.21 and 2 at 3.67 Å)", "Ru": "4 B at 2.18 Å, 4 Rh at 2.87 Å and 4 La at 3.18 Å", "Rh1": "4 B at 2.19 Å, 4 Rh (2 at 2.75 and 2 at 2.82 Å), 2 Ru at 2.87 Å and 4 La at 3.29 Å", "Rh2": "4 B at 2.14 Å, 4 Rh (2 at 2.75 and 2 at 2.82 Å) and 4 La at 3.12 Å", "B": "4 Rh (2 at 2.14 and 2 at 2.19 Å), 1 Ru at 2.18 Å and 3 La (1 at 3.05 and 2 at 3.19 Å)"}, "lowest_mixture_of_other_formulas": [{"formula": "La3Ru2Rh6B6", "space_group": "C2", "share_of_atoms": 0.515, "formation_energy_eV_per_atom": -0.722, "structure_is_from": "our own calculations"}, {"formula": "La2Rh5B4", "space_group": "Fmmm", "share_of_atoms": 0.333, "formation_energy_eV_per_atom": -0.762, "structure_is_from": "the Materials Project"}, {"formula": "LaRuRhB2", "space_group": "F222", "share_of_atoms": 0.151, "formation_energy_eV_per_atom": -0.716, "structure_is_by_analogy": true}], "energy_above_that_mixture_meV_per_atom": -8}, "notes_on_the_results": {"notes": ["The formation energy is relative to double hcp La, hcp Ru, fcc Rh and α-rhombohedral B.", "No lower state came from starting with parallel spins."]}, "run_times": {"relaxation_and_ground_state": ["The learned potential PET-MAD, first guess at the structure, which DFT may not use (11 atoms): 11 s on 4 vCPUs (Intel Xeon).", "r²SCAN single point, 5 runs (11 atoms): from 7 s (240 k-points, light settings) to 59 s (640 k-points) on 4 vCPUs, summing to 1.8 min.", "r²SCAN relaxation (11 atoms, 256 k-points, 5 steps): 18 s on 4 vCPUs (Intel Xeon 6975P-C).", "r²SCAN single point with band energies (11 atoms, 7×7×7 k-mesh, bands at 258 k-points): 55 s on 4 vCPUs (Intel Xeon Platinum 8259CL).", "Together these used 13 vCPU-minutes."]}}